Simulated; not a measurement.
{"formula": "Mn3Cr3Ti2O16", "space_group": "P1", "property": "band gap", "method": {"name": "HSE06, without phonons or spin–orbit coupling", "program": "dft", "known_error": "In our tests on 44 magnetic insulators of 3d metals, HSE06 missed the measured gap, mostly an edge of absorption, by 0.7 eV on average, and was usually too wide."}, "notes": ["The least direct gap is taken within one spin.", "HSE06's band edges were sought on its k-mesh, at points where the ground state's bands lie at or near their edges, and where its own levels pointed to a narrower gap. So a place that symmetry doesn't fix is usually taken from those bands, and is only rough.", "Coordinates of k are in the reciprocal axes of the conventional cell.", "The remaining notes are on the crystal's structure and ground state.", "r²SCAN+U can choose the wrong magnetic order, or give one to a crystal that really has none.", "With a U, an order of the d orbitals can distort a crystal far more than it really does."], "caution": "The crystal's structure or ground state is in some doubt; see the notes after the results.", "structure": {"cell": {"a": 5.709, "b": 5.716, "c": 8.939, "alpha": 89.47, "beta": 89.54, "gamma": 60.46}, "sites": [["Mn", "1a", 0, 0, 0], ["Mn", "1a", 0.1738, 0.1781, 0.5028], ["Mn", "1a", 0.5077, 0.9976, 0.9989], ["Cr", "1a", 0.1711, 0.6713, 0.4883], ["Cr", "1a", 0.4955, 0.4991, 0.0043], ["Cr", "1a", 0.6747, 0.6781, 0.5102], ["Ti", "1a", 0.0008, 0.4839, 0.2205], ["Ti", "1a", 0.6888, 0.173, 0.7219], ["O", "1a", 0.0064, 0.0061, 0.6116], ["O", "1a", 0.0228, 0.5016, 0.611], ["O", "1a", 0.1731, 0.1594, 0.1128], ["O", "1a", 0.1743, 0.6609, 0.1097], ["O", "1a", 0.2999, 0.3544, 0.3734], ["O", "1a", 0.3335, 0.8383, 0.8966], ["O", "1a", 0.3376, 0.8435, 0.4026], ["O", "1a", 0.3835, 0.3097, 0.8805], ["O", "1a", 0.5128, 0, 0.6107], ["O", "1a", 0.5166, 0.5016, 0.6085], ["O", "1a", 0.6703, 0.6571, 0.1087], ["O", "1a", 0.6747, 0.153, 0.1106], ["O", "1a", 0.8184, 0.8733, 0.8779], ["O", "1a", 0.8211, 0.311, 0.88], ["O", "1a", 0.8642, 0.3557, 0.383], ["O", "1a", 0.8642, 0.7888, 0.3757]], "relaxed_in": "r²SCAN+U (U = 1.7 eV on Mn, 1 eV on Cr and 1.4 eV on Ti)", "starting_structure": "a calculated one from the Materials Project"}, "values": {"band_gap_eV": 2.17, "gap_type": "indirect", "valence_top_at": "zone-boundary point k = (0, 0.5, 0)", "conduction_bottom_at": "zone-boundary point k = (0, 0, 0.5)", "least_direct_gap_eV": 2.26, "least_direct_gap_at": "near k = (−0.23, 0.1, 0.06)", "sizes_of_the_largest_moments_within_atomic_spheres_μB": {"Mn": 2.68, "Cr": 1.73}}, "ground_state": {"method": "r²SCAN+U", "program": "dft", "energy_above_hull_meV_per_atom": 101, "band_gap_eV": 0.65, "magnetic_order": "ferromagnetic"}, "notes_on_the_results": {"notes": ["Both edges belong to the majority spin.", "The remaining notes are on the crystal's structure and ground state.", "The crystal's relaxation began in space group Cm with 24 atoms in the primitive cell, and didn't keep that symmetry."]}, "run_times": {"this_property": ["HSE06 single point with band energies (24 atoms, 32 k-points, bands at 7 k-points, spin-polarised): 1.8 min on 16 vCPUs (AMD EPYC)."]}}